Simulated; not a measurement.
{"formula": "TcI3Cl", "space_group": "C2/m", "property": "relaxed structure and formation energy", "method": {"name": "r²SCAN+rVV10", "program": "dft", "known_error": "On crystals of molecules or chains in our tests, it missed measured formation enthalpies by 0.07 eV per atom and volumes by 3% on average. Its competing phases and elements may have used any of our builds. Put on one zero, their energies agreed within 0.13 meV per atom in nine of ten, but about one magnetic run in fifty ended in another state."}, "notes": ["The values with spin–orbit coupling rest on a further run, with no atom moved and the spins started along c. All the others leave it out.", "The hull is built from a list of measured and predicted phases of these elements, in the same method. Most of those were relaxed by a learned potential and then loosely by DFT, which in a few left the potential's cell as it was.", "In our tests the cohesive energies of 22 transition metals missed by 0.4 eV per atom on average, and a compound carries its elements' errors in proportion.", "The density takes Tc's mass number as 98.", "A label such as I1 counts that element's sites, in the structure's order.", "The formation energy is relative to hcp Tc, solid I₂ and Cl₂ molecules.", "Our list of phases has no other structure of this formula, so none was compared.", "Technetium has no stable isotope, so this crystal is radioactive.", "Its gap is called direct or indirect in the zone of the magnetic cell, which is twice as large as the crystal's primitive cell and folds its bands.", "Without a U, the gap in r²SCAN+rVV10 of a compound with moments on an open d shell can be several times too narrow.", "With spin–orbit coupling a gap in r²SCAN+rVV10 is usually too narrow, so it needn't be nearer the real one than the gap without.", "r²SCAN+rVV10 can choose the wrong magnetic order, or give one to a crystal that really has none."], "caution": "Some of these results are doubtful; see the notes after them.", "values": {"formation_energy_eV_per_atom": -0.384, "energy_above_hull_meV_per_atom": 37, "cohesive_energy_eV_per_atom": 2.85, "band_gap_eV": 0.72, "gap_is_direct": true, "least_direct_gap_eV": 0.72, "density_g_per_cm3": 5.27, "volume_Å3_per_atom": 32.4, "magnetic_order": "antiferromagnetic", "kind_of_order_is_decided_in_this_method": true, "net_moment_μB_per_formula_unit": 0.0, "formation_energy_with_spin_orbit_eV_per_atom": -0.379, "band_gap_with_spin_orbit_eV": 0.6, "dimensions_of_bonding": 1, "is_polar": false, "nearest_neighbours_Å": {"Tc–Cl": 2.33, "Tc–I": 2.67}, "neighbours": {"Tc": "1 Cl at 2.33 Å and 5 I (1 at 2.67, 2 at 2.75 and 2 at 2.76 Å) [TcClI₅ octahedron, angles 87 to 96°]", "I1": "2 Tc at 2.75 Å (84° apart)", "I2": "2 Tc at 2.76 Å (93° apart)", "I3": "1 Tc at 2.67 Å", "Cl": "1 Tc at 2.33 Å"}, "shortest_distances_of_other_pairs_Å": {"Tc–Tc": 3.68}, "lowest_mixture_of_other_formulas": [{"formula": "TcI4", "space_group": "Pbca", "share_of_atoms": 0.75, "formation_energy_eV_per_atom": -0.215, "structure_is_by_analogy": true}, {"formula": "TcCl4", "space_group": "Pbca", "share_of_atoms": 0.25, "formation_energy_eV_per_atom": -1.039, "structure_is_from": "the Materials Project"}], "energy_above_that_mixture_meV_per_atom": 37}, "structure": {"cell": {"a": 8.5, "b": 9.928, "c": 7.684, "beta": 91.99}, "sites": [["Tc", "4i", 0.0028, 0, 0.2394], ["I", "4g", 0, 0.2054, 0], ["I", "4h", 0, 0.1915, 0.5], ["I", "4i", 0.3171, 0, 0.2568], ["Cl", "4i", 0.2713, 0, 0.7679]], "relaxed_in": "r²SCAN+rVV10", "before_relaxation": {"source": "a calculated one from the Alexandria database", "space_group": "Cmcm", "cell": {"a": 10.679, "b": 8.928, "c": 7.79}, "sites": [["Tc", "4c", 0, 0.0038, 0.25], ["I", "4c", 0, 0.3037, 0.25], ["I", "8e", 0.1836, 0, 0], ["Cl", "4c", 0, 0.7424, 0.25]]}}, "notes_on_the_results": {"notes": ["DFT reaches this structure both by itself and after a learned potential has taken the relaxation's first steps. No distortion of lower symmetry was looked for, except any that an order of spins or orbitals brings, so the crystal may be unstable against one.", "The crystal's relaxation began in space group Cmcm with 10 atoms in the primitive cell, and didn't keep that symmetry.", "Through its 5 I and 1 Cl, Tc shares edges with 2 Tc.", "The strongest bonds, judged by their lengths, form chains, and the shortest contact between those is I–Cl at 3.51 Å.", "Its band edges weren't searched for again with spin–orbit coupling, so its gap with that may be too wide."]}, "run_times": {"relaxation_and_ground_state": ["The learned potential PET-MAD, first guess at the structure, which DFT may not use (10 atoms): 9 s on 4 vCPUs (AMD EPYC).", "r²SCAN+rVV10 single point, 3 runs (10 atoms): from 18 s (96 k-points, light settings) to 24 s (32 k-points, spin-polarised) on 4 vCPUs (Intel Xeon), summing to 66 s.", "r²SCAN+rVV10 single point, 20 runs (spin-polarised, light settings): from 10 s (10 atoms, 96 k-points) to 33 s (20 atoms, 48 k-points) on 16 vCPUs, summing to 6.2 min.", "r²SCAN+rVV10 relaxation, 9 runs (spin-polarised): from 11 s (10 atoms, 60 k-points, 4 steps) to 76 s (20 atoms, 144 k-points, 2 steps) on 16 vCPUs (Intel Xeon), summing to 6.5 min.", "r²SCAN+rVV10 single point with band energies, 3 runs (20 atoms, spin-polarised): from 28 s (24 k-points, bands at 11 k-points) to 77 s (144 k-points, bands at 15 k-points) on 16 vCPUs, summing to 2.6 min.", "r²SCAN+rVV10+SOC single point with band energies (20 atoms, 24 k-points, bands at 11 k-points): 47 s on 16 vCPUs (Intel Xeon).", "Together these used 4.3 vCPU-hours."]}}